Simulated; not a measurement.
{"formula": "Fe2CoAl2B2", "space_group": "Cmmm", "property": "altermagnetism and spin splitting", "method": {"name": "r²SCAN", "program": "dft", "known_error": "Its classing of a given order agreed with a second analysis for all 137 antiferromagnets in our tests, so it is as sure as the calculated order and structure."}, "notes": ["The remaining notes are on the crystal's structure and ground state.", "r²SCAN puts the magnetic metals Cr, Fe and Co too low in energy beside many of their compounds, so one that has been made can seem unstable, most of all where that element is among its competing phases.", "r²SCAN can give a metal moments that are too large, or that the real one lacks, and can choose the wrong order."], "caution": "The crystal's structure or ground state is in some doubt; see the notes after the results.", "values": {"is_altermagnet": false, "largest_spin_moment_within_a_sphere_μB": 1.82}, "structure": {"cell": {"a": 2.911, "b": 16.719, "c": 2.829}, "sites": [["Fe", "4i", 0, 0.183, 0], ["Co", "2a", 0, 0, 0], ["Al", "4j", 0, 0.4173, 0.5], ["B", "4j", 0, 0.2795, 0.5]], "relaxed_in": "r²SCAN", "starting_structure": "a calculated one, made by putting other elements into a structure from the Materials Project or the Crystallography Open Database and relaxing it with the learned potential PET-OMat"}, "ground_state": {"method": "r²SCAN", "program": "dft", "energy_above_hull_meV_per_atom": 6, "magnetic_order": "antiferromagnetic", "kind_of_order_is_decided_in_this_method": false}, "notes_on_the_results": {"notes": ["In the calculated order, spins are parallel out to 2.67 Å, and opposed in all of the Co–Co pairs at 2.83 Å and in all of the Fe–Fe pairs at 2.83 Å. The real crystal's pattern can be another.", "It isn't an altermagnet, since a translation takes one spin's atoms to the other's, which makes the two spins' bands the same at every k-point. None of the orders that were searched is one.", "The remaining notes are on the crystal's structure and ground state.", "The magnetic order is undecided, since the lowest states are too close to rank with confidence."]}}